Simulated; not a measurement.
{"formula": "CaGa2S4", "space_group": "Fddd", "property": "point defect", "of": {"defect": "N on S's site", "site": ["S", "32h", 0.0008, 0.3439, 0.4986]}, "method": {"name": "HSE06 supercell at one k-point, with the atoms held where r²SCAN left them after a search in PBEsol, and corrected for its size", "program": "VASP 6.6.1, with our DFT code for the band gap and the permittivities, and pydefect 0.10.1 for the correction"}, "notes": ["Only the nearest neighbours are listed, so longer bonds may be left out.", "The remaining notes are on the crystal's structure and ground state.", "The gap in r²SCAN is typically 20 to 30% too narrow, by our tests."], "caution": "Some of these results are doubtful; see the notes after them.", "structure": {"origin_choice": 2, "cell": {"a": 12.15, "b": 20.129, "c": 20.23}, "sites": [["Ca", "8a", 0.125, 0.125, 0.125], ["Ca", "8b", 0.125, 0.125, 0.625], ["Ca", "16g", 0.125, 0.125, 0.3728], ["Ga", "32h", 0.0861, 0.3043, 0.2498], ["Ga", "32h", 0.1243, 0.2617, 0.7507], ["S", "32h", 0.0008, 0.3439, 0.4986], ["S", "32h", 0.0015, 0.2502, 0.6653], ["S", "32h", 0.0014, 0.0002, 0.9147], ["S", "32h", 0.0158, 0.0814, 0.7512]], "relaxed_in": "r²SCAN", "starting_structure": "a calculated one from the Materials Project"}, "values": {"host_band_gap_eV": 3.95, "stable_charges": [0, -1], "transition_levels": [{"charges": "0/-1", "above_valence_band_eV": 0.92, "below_conduction_band_eV": 3.03}]}, "ground_state": {"method": "r²SCAN", "program": "our DFT code", "energy_above_hull_meV_per_atom": 0, "magnetic_order": "none"}, "notes_on_the_results": {"notes": ["Charges from +1 to −1 were calculated, in a supercell of 56 atoms whose images lie 11.8 Å apart. There, at one mean-value k-point, away from Γ, VASP relaxed ten defect structures with PBEsol, and then, with r²SCAN, the best at each charge that the defect held. A relaxation stops, often at its first step in the second functional, once it is predicted to gain under 4 meV more in the first or 8 meV in the second, and that gain is counted. One that runs out of steps may have up to 50 meV left. The size correction (after Kumagai and Oba) uses a static permittivity of 8.9 to 11.3 by axis. Of three sites it is on the one that is lowest at a charge of −1, by 0.10 and 0.44 eV in PBEsol. Its other charges were started only there, and on another site its levels may differ. Of the four sites that S has, only three were calculated.", "VASP then ran HSE06 on two of the defect's structures and on the perfect cell, with the atoms held. Those are the states that were stable in r²SCAN or might become so, and the hybrid hasn't tested any other charge. The valence-band top is the perfect cell's highest level, moved by r²SCAN's step from its k-point to the true top, and the gap of 4.0 eV is HSE06's by our DFT code.", "As the Fermi level rises through the gap, the defect's charge goes from 0 to −1. (0/−1) lies 0.92 eV above the valence-band top and 3.03 eV below the conduction-band bottom. No positive state was found to be stable in the gap.", "Counting from the valence-band top, the study from r²SCAN's energies, in the same gap, has (0/−1) at 0.91 eV.", "At a charge of −1, it has 2 Ga at 1.89 Å and 2 Ca at 2.49 Å, where S had 2 Ga at 2.25 to 2.30 Å and 2 Ca at 3.00 Å. At a charge of 0, with one unpaired electron and 84% of the atoms' spin on one N, it has 2 Ga at 1.92 Å and 2 Ca at 3.12 Å, where S had 2 Ga at 2.25 to 2.30 Å and 2 Ca at 3.00 Å, and lies 0.3 Å off the site.", "HSE06 often makes so wide a gap too narrow, by a few tenths of an eV or, in the widest, by over 2 eV, so levels may lie further from one edge or both than is given, and one just inside the true gap may be missed."], "on_the_method": {"known_error": "Only two deep acceptors' levels were checked, which were 0.06 and 0.13 eV deeper than measured."}}, "run_times": {"this_property": ["Our DFT code, r²SCAN single point (56 atoms, 2×2×2 k-mesh): 32 s on 4 vCPUs (AMD EPYC).", "Our DFT code, HSE06 single point with band energies (56 atoms, 4 k-points, bands at 4 k-points): 9.2 min on 32 vCPUs (AMD EPYC).", "Our DFT code, r²SCAN single point with band energies (56 atoms, 3×3×3 k-mesh, bands at 4 k-points): 23 s on 16 vCPUs (AMD EPYC).", "Our DFT code, r²SCAN DFPT Γ-point phonons, permittivity and Born charges with their ground state (56 atoms, 2×2×2 k-mesh, further k-points of its own for the field's response): 4.0 min on 16 vCPUs (AMD EPYC).", "pydefect, finite-size charge corrections, 11 runs: 2 to 3 s each on 4 vCPUs, summing to 25 s.", "Its runs, timed or not, include those on the perfect crystal, and the semilocal search for the defect's structures."]}}